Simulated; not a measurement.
{"formula": "In3SeS3", "space_group": "I-43m", "property": "band gap", "method": {"name": "HSE06, without phonons or spin–orbit coupling, but for the values that name the coupling", "program": "dft", "known_error": "In our tests HSE06 closed several narrow gaps, of up to 0.3 eV, and an optical one of 0.75 eV. A zero can also be false where the real crystal has a lower symmetry."}, "notes": ["The calculation keeps the crystal's symmetry, so it could miss a gap that needs orbitals or charges to order, or atoms to pair."], "structure": {"cell": {"a": 10.923}, "sites": [["In", "24g", 0.1248, 0.1248, 0.3692], ["Se", "8c", 0.1239, 0.1239, 0.1239], ["S", "24g", 0.1255, 0.1255, 0.6147]], "relaxed_in": "r²SCAN", "starting_structure": "a calculated one from the Alexandria database"}, "values": {"band_gap_eV": 0.0, "band_gap_with_spin_orbit_eV": 0.0}, "ground_state": {"method": "r²SCAN", "program": "dft", "energy_above_hull_meV_per_atom": 71, "band_gap_eV": 0.0, "magnetic_order": "none"}, "notes_on_the_results": {"notes": ["When HSE06 is made self-consistent with spin–orbit coupling, there is still no gap.", "The remaining notes are on the crystal's structure and ground state.", "The ground state's Fermi level lies about 1.2 eV above a gap of about 0.7 eV, with 4 electrons between them for every 28 atoms."]}, "run_times": {"this_property": ["HSE06 single point with band energies (28 atoms, 3×3×3 k-mesh, bands at 7 k-points): 60 s on 32 vCPUs (AMD EPYC).", "r²SCAN+SOC single point with band energies (28 atoms, 4×4×4 k-mesh, with a search for the band edges over many further k-points): 2.2 min on 16 vCPUs (AMD EPYC).", "HSE06+SOC single point with band energies (28 atoms, 3×3×3 k-mesh, bands at 3 k-points): 25 min on 8 vCPUs (AMD EPYC).", "Together these used 4.5 vCPU-hours."]}}